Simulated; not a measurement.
{"formula": "Pb2PtO6", "space_group": "Pnnm", "property": "band gap", "method": {"name": "HSE06, without phonons or spin–orbit coupling, but for the values that name the coupling", "program": "dft", "known_error": "We have no test on such crystals, and in our tests on nine compounds of Pd, Pt or Ir without moments, none an oxide, fluoride or chloride, HSE06 missed the measured gap by 0.3 eV on average, either way."}, "notes": ["The change that spin–orbit coupling makes to the gap is from HSE06 made self-consistent with it.", "Coordinates of k are in the reciprocal axes of the conventional cell."], "structure": {"cell": {"a": 4.942, "b": 5.628, "c": 8.975}, "sites": [["Pb", "4e", 0, 0, 0.1898], ["Pt", "2c", 0, 0.5, 0], ["O", "4g", 0.1984, 0.1938, 0], ["O", "8h", 0.2189, 0.6605, 0.1568]], "relaxed_in": "r²SCAN", "starting_structure": "a calculated one from the Alexandria database"}, "values": {"band_gap_eV": 0.96, "gap_type": "indirect", "valence_top_at": "zone-boundary point k = (0, 0.5, 0.5)", "conduction_bottom_at": "Γ", "least_direct_gap_eV": 1.17, "least_direct_gap_at": "Γ", "band_gap_with_spin_orbit_eV": 0.92, "least_direct_gap_with_spin_orbit_eV": 1.15}, "ground_state": {"method": "r²SCAN", "program": "dft", "energy_above_hull_meV_per_atom": 18, "band_gap_eV": 0.24, "band_gap_with_spin_orbit_eV": 0.22, "magnetic_order": "none"}, "notes_on_the_results": {"notes": ["The coupling changes the ground state's gap by at most a third, and on average narrows its direct gaps by under a third of the least one, so the bands are taken not to be inverted by it."]}, "run_times": {"this_property": ["HSE06 single point with band energies (18 atoms, 64 k-points, bands at 2 k-points): 28 s on 16 vCPUs (AMD EPYC).", "HSE06 single point (18 atoms, 64 k-points): 42 s on 16 vCPUs (AMD EPYC).", "HSE06 single point with band energies, 2 runs (18 atoms): 13 s (24 k-points, bands at 6 k-points) and 28 s (54 k-points, bands at 8 k-points) on 16 vCPUs (AMD EPYC).", "HSE06 single point, 2 runs (18 atoms): 29 s (24 k-points) and 43 s (54 k-points) on 16 vCPUs.", "HSE06+SOC single point with band energies (18 atoms, 54 k-points, bands at 1 k-point): 2.1 min on 32 vCPUs (AMD EPYC).", "Together these used 2.0 vCPU-hours."]}}